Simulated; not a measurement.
{"formula": "Ti3VN4", "space_group": "Pm-3m", "property": "surface energy and work function", "of": {"face": "(1 0 0)", "terminations": ["TiVN2, with Ti2N2 at 2.11 Å beneath it as cut", "Ti2N2, with TiVN2 at 2.11 Å beneath it as cut"]}, "method": {"name": "r²SCAN on a slab", "program": "dft", "known_error": "In our r²SCAN tests on four faces of Fe and Ni, work functions were 0.25 to 1.0 eV too low, and Fe's mean surface energy matched measurement; other magnets' are untested."}, "notes": ["Those differ slightly, which adds to the error of any difference between the runs, and can by itself fail a check.", "The slab was started in the crystal's magnetic order, and no other was tried at the face.", "The surface stress is rough: in our test on one face of a metal, it went from 0.8 to 1.9 N/m with the mesh and the thickness.", "The moments are sizes, for each element's outermost atoms, however deep those lie. Each is within a sphere whose radius is about 0.4 of its atom's shortest bond, so a change in that bond at the face changes the value by that alone.", "The cut breaks 22.5 Ti–Ti (2.98 Å), 22.5 Ti–V (2.98 Å), 16.8 Ti–N (2.11 Å) and 5.6 V–N (2.11 Å) bonds per nm², for the two new faces together.", "The slab's two sides differ, so its energy and stress are their means, and any pair of numbers is in the order of the terminations.", "The slab is bare and stoichiometric. A learned potential (PET-OMat) chose its cut and starting positions, from which r²SCAN relaxed it, with its middle held. A reconstruction may have been missed, and no other thickness was tried.", "The remaining notes are on the crystal's structure and ground state.", "r²SCAN can give a metal moments that are too large, or that the real one lacks, and can choose the wrong order."], "values": {"mean_surface_energy_J_per_m2": 1.51, "work_function_eV": [2.99, 2.82], "mean_tensile_surface_stress_averaged_over_directions_N_per_m": 4.5, "outer_atoms_move_out_from_slab_middle_A": [{"Ti": -0.1, "V": -0.1, "N": 0.04}, {"Ti": -0.12, "N": 0.06}], "moment_within_spheres_of_topmost_atoms_μB": [{"V": 1.42}, {"V": 1.5}], "their_moment_within_spheres_in_the_crystal_μB": [{"V": 1.53}, {"V": 1.53}]}, "structure": {"cell": {"a": 4.22}, "sites": [["Ti", "3c", 0, 0.5, 0.5], ["V", "1a", 0, 0, 0], ["N", "1b", 0.5, 0.5, 0.5], ["N", "3d", 0.5, 0, 0]], "relaxed_in": "r²SCAN", "starting_structure": "an ordered model of a disordered alloy, made by putting other elements into a structure from the Materials Project or the Crystallography Open Database and relaxing it with the learned potential PET-OMat", "slab": {"atoms": 48, "thickness_A": 12.7, "surface_cell": {"a": 5.97, "b": 5.97, "gamma": 90.0}}}, "ground_state": {"method": "r²SCAN", "program": "dft", "energy_above_hull_meV_per_atom": 1, "magnetic_order": "antiferromagnetic"}, "run_times": {"this_property": ["The learned potential PET-OMat, first guess at the structure, which DFT may not use (16 atoms): 8 s on 4 vCPUs (Intel Xeon).", "The learned potential PET-OMat, screening and relaxations of candidate slabs, 4 runs: from 28 s (at most 96 atoms, 1 face) to 70 s (at most 162 atoms, 2 faces) on 16 vCPUs, summing to 3.0 min.", "r²SCAN relaxation in a fixed cell, 4 runs (spin-polarised, cell with vacuum): from 41 s (48 atoms, 49 k-points, 5 steps) to 8.8 min (96 atoms, 25 k-points, 7 steps) on 16 vCPUs (AMD EPYC), summing to 20 min.", "r²SCAN single point, 5 runs (spin-polarised): from 28 s (16 atoms, 1,715 k-points) to 1.8 min (64 atoms, 70 k-points, cell with vacuum) on 16 vCPUs (AMD EPYC), summing to 5.6 min.", "r²SCAN single point, 2 runs (96 atoms, 49 k-points, spin-polarised, cell with vacuum): 54 to 65 min each on 16 vCPUs (AMD EPYC).", "Together these used 39 vCPU-hours.", "These runs were for 4 cuts of its faces together."]}}